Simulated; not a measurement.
{"formula": "K3Cu2MgF9", "space_group": "Pmmm", "property": "orbital make-up of the electronic states", "method": {"name": "r²SCAN+U (U = 3 eV on Cu), with Löwdin's projections of the states", "program": "our DFT code", "known_error": "In our tests on eleven compounds of Cr to Ni, VASP's U, which acts on other orbitals than our DFT code's, gave the d states 1 to 9 points more of the valence edge, in one made the lowest empty state another band's, and moved the d states' centre up by up to 0.4 eV and the anion's p down by up to 0.6 in the five where those were compared, while another choice of orbitals often changes a share by 10 to 60% of itself."}, "notes": ["Our DFT code projects the states on free atoms' orbitals, made orthogonal by Löwdin's method, and our own script averages over energy, so counts and shares are approximate.", "A shell's centre is the mean energy of the middle 80% of its filled states, over all its element's atoms, and its marks are the means around their 10% and 90% points. Its count includes its share of the bonds, so a formally empty shell has one too.", "What a shell has below the lowest energy that is counted, as in the 2s bands of N, O and F, is left out, so its count can be short.", "Energies are from the valence-band top, and states are counted down to −12 eV, or −17 for K 3p. A shell may have gaps between its marks, so its centre is a mean and needn't be a level. Weight in a distant band can pull a mark far out, and the centre too.", "The U lowers the filled states of the shell that it acts on and raises the empty ones, so these figures depend on its size.", "The shares of the highest filled and the lowest empty state are means over any states that are degenerate with them. Those within 0.3 eV can differ, since a flatter band nearby can outweigh that state.", "The rest of the states lies in shells that aren't named, such as most elements' outer s, or in no orbital, as between the atoms. Most metals' empty p shells aren't projected on, so their neighbours' counts and shares take in part of that weight.", "The remaining notes are on the crystal's structure and ground state.", "In our tests on five chlorides and bromides, the gap in r²SCAN with a U was up to 1.5 eV too narrow. We have tested no fluoride, whose gap may be several eV too narrow.", "r²SCAN+U can choose the wrong magnetic order, or give one to a crystal that really has none.", "With a U, an order of the d orbitals can distort a crystal far more than it really does."], "caution": "The crystal's structure or ground state is in some doubt; see the notes after the results.", "values": {"filled_shells": {"K 3p": {"electrons_per_atom": 6.0, "centre_eV": -11.11, "lower_mark_eV": -11.2, "upper_mark_eV": -11.0}, "Cu 3d": {"electrons_per_atom": 9.1, "centre_eV": -3.62, "lower_mark_eV": -5.7, "upper_mark_eV": -1.4}, "F 2p": {"electrons_per_atom": 5.8, "centre_eV": -3.12, "lower_mark_eV": -5.2, "upper_mark_eV": -1.9}}, "shares_within_0.3_eV_of_the_valence_band_top_percent": {"Cu 3d": 51, "F 2p": 47, "the rest": 2}, "shares_within_0.3_eV_of_the_conduction_band_bottom_percent": {"Cu 3d": 83, "F 2p": 13, "the rest": 4}, "shares_of_the_highest_filled_state_percent": {"Cu 3d": 50, "F 2p": 48, "the rest": 2}, "shares_of_the_lowest_empty_state_percent": {"Cu 3d": 85, "F 2p": 9, "the rest": 6}}, "structure": {"cell": {"a": 3.871, "b": 4.044, "c": 12.368}, "sites": [["K", "1a", 0, 0, 0], ["K", "2q", 0, 0, 0.3364], ["Cu", "2t", 0.5, 0.5, 0.1693], ["Mg", "1h", 0.5, 0.5, 0.5], ["F", "1d", 0.5, 0, 0.5], ["F", "1f", 0.5, 0.5, 0], ["F", "1g", 0, 0.5, 0.5], ["F", "2r", 0, 0.5, 0.169], ["F", "2s", 0.5, 0, 0.1688], ["F", "2t", 0.5, 0.5, 0.3389]], "relaxed_in": "r²SCAN+U (U = 3 eV on Cu)", "starting_structure": "a calculated one from the Materials Project"}, "ground_state": {"method": "r²SCAN+U", "program": "our DFT code", "energy_above_hull_meV_per_atom": 24, "magnetic_order": "antiferromagnetic", "kind_of_order_is_decided_in_this_method": false}, "notes_on_the_results": {"notes": ["The highest energy at which K 3p holds most of the states is −10.89 eV, and the next band begins 3.55 eV above that.", "The remaining notes are on the crystal's structure and ground state.", "The crystal's relaxation began in space group P4/mmm with 15 atoms in the primitive cell, and didn't keep that symmetry.", "The magnetic order is in doubt, since the runs that ranked the orders may have filled the orbitals differently.", "The electrons with a U may settle in several states, and this is the lowest that a search found in this cell."]}, "run_times": {"this_property": ["Our DFT code, r²SCAN+U single point with density of states (30 atoms, 96 k-points, 896-point k-mesh for the density of states, spin-polarised): 77 s on 16 vCPUs (AMD EPYC)."]}}